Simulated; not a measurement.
{"material": "perovskite PbTiO₃, as a (110) film at −2% biaxial strain", "wanted": "its permittivity, soft modes and gap, as a capacitor's dielectric", "series": ["perovskite ATiO₃, as a (110) film at −2% biaxial strain: A changes", "perovskite PbTiO₃, as a (hkl) film at −2% biaxial strain: the film's plane changes", "perovskite PbTiO₃, as a (110) film under biaxial strain: the strain changes"], "method": "Plane-wave PAW DFT in VASP 6.6.1 (a patched build, r10), at 0 K and without spin, in a neutral periodic cell, Pb₄Ti₄O₁₂. It has a cutoff of 600 eV, mostly the GW potentials, a correction for Pulay stress, and 16 k-points, moved a quarter of a step off Γ. The learned potential PET-MAD searched for distortions from 34 shaken starts, in 2 orientations, and PBEsol relaxed its lowest minimum. Each functional relaxed the atoms and the lattice itself, and went on downhill wherever a vibration at Γ was unstable, alone or with a strain, whose stiffness was taken from the learned potential. So only distortions with this cell's period were tried. The film is a bulk cell with no surfaces, which can stretch and shear out of its plane. Its strain is counted from the stress-free cell's lattice in the same functional, made cubic at its own volume, and is positive in tension. Force constants are by central differences: along all 57 directions in PBEsol, and along the soft and polar ones (12 in r²SCAN+rVV10 and 12 in the LDA) in the others, with PBEsol's between the rest. Optical permittivities and Born charges are by perturbation theory, which VASP doesn't have for meta-GGAs. So each permittivity that is labelled r²SCAN+rVV10 has that functional's structure and forces, but PBEsol's optical part and Born charges on that structure. For fields of 1 MV/cm, the atoms are relaxed at fixed strain under the field's forces on their zero-field Born charges, with the symmetry that the field leaves. Gaps are on a finer mesh through Γ. A hybrid's is for the r²SCAN+rVV10 structure, as PBEsol's gap there plus the hybrid's change from it on a coarse mesh. The dielectric-dependent hybrid is PBE0 with its share of exact exchange set to 1 over PBEsol's mean optical permittivity there.", "definitions": "Permittivities are relative and at fixed strain, for one domain with classical ions at 0 K, and have no part from moving walls, hopping defects or carriers. a, b and c are the conventional axes of the ideal perovskite structure, as this cell deforms them. Where it shears them, values along a, b and c are along the three perpendicular directions that lie nearest to them. A mean is a third of the trace. A numerical range is for every force constant being 0.1 eV/Å² stiffer or softer, and a permittivity is given as over a value where a direction that carries a dipole is too flat to resolve. The permittivity between two fields is the change in electric displacement over the change in field, each applied to the relaxed cell. An axis's soft mode is the lowest transverse vibration that gives at least a tenth of the ions' permittivity along it, or else the one that gives most. Where several give about a tenth, a slight change in the forces can change which that is. Even with no strain, a film's plane can split equal vibrations, and so their share. A negative frequency is an imaginary one. A polar distortion is one that allows a polarisation which the ions on their ideal sites wouldn't, and may be only a dopant's off-centring. Shifts are from the nearest ideal sites, less the anions' mean shift. Their polarisation has no part from the electrons, and includes that of the atoms that move around a dopant or vacancy, which isn't ferroelectricity. Space groups hold within 0.012 Å, and coordinations are Hoppe's effective ones. A cell's framework is the bonds of the cations on Ti's sites, up to 1.3 times each one's mean length. The cell counts as its phase while it keeps most of the ideal framework's bonds, gains few others, and keeps roughly its shape, so it may be tilted, distorted, or rebuilt around a dopant.", "known_errors": ["Against measurements, where the first method is judged by marks that were set beforehand. In these checks alone, a cell with any polar distortion counts as having a 1/ε of 0, since none of the measured crystals is ferroelectric.", "1/ε of titanates and KTaO₃ at room temperature, in r²SCAN+rVV10, PBEsol and the LDA: 5 values are off by a mean 46%, 61% and 32%, or with signs −43%, −61% and −12% (mark 20%). That misses. Scored again afterwards, with each polar cell's own permittivity: 5 values are off by a mean 36%, 42% and 32%, or with signs −33%, −41% and −12%.", "1/ε of rutile, titanates and BaZrO₃ under 50 K, in r²SCAN+rVV10, PBEsol and the LDA: 6 values are off by a mean 32%, 49% and 31%, or with signs −27%, −49% and −2.7% (mark 20%). That misses.", "1/ε between undoped oxides or their axes, in r²SCAN+rVV10, PBEsol and the LDA: 20 changes are off by 23%, 24% and 26% of their mean size (mark 50%); the sign is right in 20, 20 and 20 of 20 (mark 80%). That passes. Scored again afterwards, with each polar cell's own permittivity: 20 changes are off by 24%, 26% and 26% of their mean size; the sign is right in 20, 19 and 20 of 20.", "Whether a crystal, alloy or strained film is ferroelectric when cold, in r²SCAN+rVV10, PBEsol and the LDA: it's right in 17, 15 and 17 of 19 (mark 80%). That passes.", "Anatase's soft mode under strain, with no measurement on strained rutile, in r²SCAN+rVV10, PBEsol and the LDA: 3 changes are off by 113%, 121% and 62% of their mean size (mark 50%); the sign is right in 3, 3 and 3 of 3 (mark 100%). That misses.", "SrTiO₃'s permittivity between ±1 MV/cm at room temperature, from a fit that is probably extrapolated, and which of two directions in rutile a field lowers more, in r²SCAN+rVV10, PBEsol and the LDA: 1 value is off by 39%, 54% and 17%, or with signs 39%, 54% and 17% (mark 30%); the sign is right in 1, 1 and 1 of 1 (mark 100%). That misses.", "Undoped oxides' soft modes at room temperature, in r²SCAN+rVV10, PBEsol and the LDA: 11 values are off by a mean 17%, 27% and 15%, or with signs −14%, −27% and −9% (mark 15%). That misses.", "Lattice constants from rutile to RuO₂, IrO₂ and SnO₂, in r²SCAN+rVV10, PBEsol and the LDA: 6 changes are off by 10%, 17% and 16% of their mean size (mark 20%); the sign is right in 6, 6 and 6 of 6 (mark 100%). That passes.", "Undoped oxides' lattice constants at room temperature, in r²SCAN+rVV10, PBEsol and the LDA: 12 values are off by a mean 0.2%, 0.3% and 1.2%, or with signs −0.2%, −0.3% and −1.2% (mark 0.5%). That passes.", "Undoped oxides' optical permittivity, which for the first method is PBEsol's on its structure, in r²SCAN+rVV10, PBEsol and the LDA: 7 values are off by a mean 15%, 16% and 15%, or with signs 15%, 16% and 15% (mark 10%). That misses.", "Undoped oxides' gaps, mostly optical ones, in HSE06, the dielectric-dependent hybrid, r²SCAN+rVV10, PBEsol and the LDA: 18 values are off by a mean 8%, 6%, 29%, 42% and 40%, or with signs −2.6%, 3.0%, −29%, −42% and −40% (mark 10%); 11 changes are off by 38%, 20%, 38%, 48% and 43% of their mean size (mark 50%); the sign is right in 10, 11, 10, 9 and 10 of 11 (mark 80%). That passes.", "A ferroelectric cell's permittivity is that of one frozen domain. So a dopant or strain that makes it more polar can lower it here, and yet raise it at room temperature, by bringing the Curie point nearer. No such permittivity has a check against measurements.", "A finer k-mesh moved a soft mode's force constant by up to 0.1 eV/Å² in rutile, anatase and SrTiO₃, which is about 3% of a permittivity of 100, and 30% of one of 1,000. Equivalent axes can differ by as much. Four cases were repeated whole on finer meshes, which moved their gaps by under 1%.", "In the first 63 repeats in Quantum ESPRESSO, with other potentials, PBEsol's 1/ε differed by a median 3%. Soft crystals differed more: KTaO₃'s permittivity was about 330 here and 2,500 there, and BaO's 109 and 75.", "The learned potential slightly favours polar forms. Of the first 135 cells that were searched again from another seed, two ended lower, by 1 and 4 meV per formula unit. "], "doubts": ["Some of these results are doubtful; see the notes after them."], "static_permittivity_normal_to_the_film": {"r²SCAN+rVV10": 64.8, "PBEsol": 69.4, "LDA": 43.5}, "static_permittivity_along_a_b_c": {"r²SCAN+rVV10": [41.6, 147, 229], "PBEsol": [40.8, 152, 290], "LDA": [94.7, 130, 221]}, "mean_static_permittivity": {"r²SCAN+rVV10": 139, "PBEsol": 161, "LDA": 149}, "principal_static_permittivities": {"r²SCAN+rVV10": [32.9, 156, 229], "PBEsol": [33.5, 159, 290], "LDA": [41.1, 184, 221]}, "optical_permittivity_along_a_b_c": {"PBEsol on the r²SCAN+rVV10 structure": [7.17, 7.63, 7.61], "PBEsol": [7.16, 7.64, 7.6], "LDA": [7.55, 7.66, 7.86]}, "normal to the film": {"static_permittivity's_numerical_range": {"r²SCAN+rVV10": [61.8, 68.2], "PBEsol": [66.1, 73.3], "LDA": [42.6, 44.5]}, "permittivity_between_fields_of_±1_MV_per_cm": {"r²SCAN+rVV10": 67.7, "PBEsol": 72.4, "LDA": 44.3}, "polarisation_gained_in_each_field_uC_per_cm2": {"r²SCAN+rVV10": [6.85, 4.96], "PBEsol": [7.37, 5.27], "LDA": [4.13, 3.54]}, "energy_stored_in_each_field_J_per_cm3": {"r²SCAN+rVV10": [3.61, 2.37], "PBEsol": [3.92, 2.52], "LDA": [2.14, 1.73]}}, "soft_mode_along_a_b_c_per_cm": {"r²SCAN+rVV10": [80, 80, 74], "PBEsol": [79, 79, 68], "LDA": [74, 74, 72]}, "its_share_of_the_ions'_permittivity": {"r²SCAN+rVV10": [0.26, 0.76, 0.81], "PBEsol": [0.22, 0.74, 0.83], "LDA": [0.68, 0.78, 0.81]}, "the_cell's_lowest_and_highest_optical_vibration_per_cm": {"PBEsol": [56, 809]}, "gap_eV": {"r²SCAN+rVV10": 2.04, "PBEsol": 1.68, "LDA": 1.66, "HSE06": 2.93, "dielectric-dependent hybrid": 2.76}, "dielectric-dependent_hybrid's_share_of_exact_exchange": 0.134, "space_group": {"r²SCAN+rVV10": "Pm, with a polar distortion", "PBEsol": "Pm, with a polar distortion", "LDA": "Pm, with a polar distortion"}, "a_b_c_A": {"r²SCAN+rVV10": [4.044, 3.893, 3.906], "PBEsol": [4.048, 3.885, 3.911], "LDA": [3.934, 3.905, 3.844]}, "angles_deg": {"r²SCAN+rVV10": [90.0, 90.0, 88.2], "PBEsol": [90.0, 90.0, 88.4], "LDA": [90.0, 90.0, 87.8]}, "volume_per_formula_unit_A3": {"r²SCAN+rVV10": 61.47, "PBEsol": 61.48, "LDA": 59.02}, "mean_polar_shift_of_Ti_along_a_b_c_A": {"r²SCAN+rVV10": [-0.258, -0.067, 0.0], "PBEsol": [-0.26, -0.06, 0.0], "LDA": [-0.178, -0.138, 0.0]}, "polarisation_of_the_ions'_shifts_by_formal_charges_uC_per_cm2": {"r²SCAN+rVV10": 48.6, "PBEsol": 49.0, "LDA": 43.0}, "mean_angle_at_the_anions_that_join_octahedra_deg": {"r²SCAN+rVV10": 168.1, "PBEsol": 168.2, "LDA": 168.7}, "as_a_film": {"normal_along_a_b_c": [0.69, 0.72, 0.0], "mean_stress_in_the_plane_GPa": {"r²SCAN+rVV10": -2.7, "PBEsol": -1.8, "LDA": -4.0}, "energy_over_the_stress-free_cell_meV_per_formula_unit": {"r²SCAN+rVV10": 26.6, "PBEsol": 21.9, "LDA": 27.6}}, "what_explains_them_in_r²SCAN+rVV10": {"by_element": {"Pb": {"mean_bond_A": 2.668, "shortest_bond_A": 2.486, "coordination": 9.1, "largest_shift_A": 0.4, "mean_PBEsol_born_charge_along_a_b_c_e": [3.59, 3.78, 3.79]}, "Ti": {"mean_bond_A": 1.926, "shortest_bond_A": 1.789, "coordination": 5.1, "largest_shift_A": 0.27, "mean_PBEsol_born_charge_along_a_b_c_e": [5.57, 6.31, 6.3]}, "O": {"largest_shift_A": 0.02, "mean_PBEsol_born_charge_along_a_b_c_e": [-3.05, -3.36, -3.36]}}, "framework's_bonds": {"ideal": 24, "lost": 0, "new": 0}, "valence_edge": {"over_the_mean_potential_at_the_oxygen_cores_eV": 122.98, "elements'_shares": {"O": 0.66, "Pb": 0.33}}, "conduction_edge": {"over_the_mean_potential_at_the_oxygen_cores_eV": 125.02, "elements'_shares": {"Ti": 0.96}}}, "changes": {"from": "perovskite PbTiO₃, as a (110) film at 0% biaxial strain", "1000 over the static permittivity normal to the film": {"r²SCAN+rVV10": 3.0, "PBEsol": 3.4, "LDA": 15.6, "methods_agree_on_the_sign": "yes"}, "1000 over the mean static permittivity": {"r²SCAN+rVV10": 1.8, "PBEsol": -0.9, "LDA": 2.9, "methods_agree_on_the_sign": "no"}, "the permittivity between fields of ±1 MV/cm normal to the film": {"r²SCAN+rVV10": -14.8, "PBEsol": -19.7, "LDA": -97.7, "methods_agree_on_the_sign": "yes"}, "the gap, in eV": {"r²SCAN+rVV10": -0.01, "PBEsol": -0.1, "LDA": 0.1, "HSE06": -0.02, "dielectric-dependent hybrid": -0.03, "methods_agree_on_the_sign": "no"}}, "r²SCAN+rVV10_structure": {"cell_A": [[4.044, -0.016, -3.906], [4.044, -0.016, 3.906], [-0.275, -7.782, 0.0]], "fractional_positions": {"Pb": "0.9685 0.9685 0.5094; 0.9685 0.9685 0.0094; 0.4685 0.4685 0.5094; 0.4685 0.4685 0.0094", "Ti": "0.9841 0.4841 0.7537; 0.9841 0.4841 0.2537; 0.4841 0.9841 0.7537; 0.4841 0.9841 0.2537", "O": "0.0176 0.5176 0.4970; 0.0176 0.5176 0.9970; 0.2671 0.2671 0.7440; 0.5176 0.0176 0.4970; 0.2671 0.2671 0.2440; 0.5176 0.0176 0.9970; 0.2628 0.7628 0.7459; 0.2628 0.7628 0.2459; 0.7628 0.2628 0.7459; 0.7671 0.7671 0.7440; 0.7628 0.2628 0.2459; 0.7671 0.7671 0.2440"}}, "notes_on_the_results": {"doubts": ["In r²SCAN+rVV10, PBEsol and the LDA the cell is polar, so its permittivity may be a frozen ferroelectric's, and far from that at room temperature."]}, "run_times": ["a search with the learned potential PET-MAD, 2 runs (20 atoms): 65 to 76 s each on 16 vCPUs (AMD EPYC).", "PBEsol relaxation in VASP, 4 runs (20 atoms): 95 to 377 s each on 16 vCPUs (AMD EPYC).", "PBEsol forces on displaced atoms in VASP, 3 runs (20 atoms): 751 to 895 s each on 16 vCPUs (AMD EPYC).", "r²SCAN+rVV10 relaxation in VASP, 2 runs (20 atoms): 903 to 1,134 s each on 16 vCPUs (AMD EPYC).", "PBEsol permittivity and Born charges by perturbation theory in VASP, 3 runs (20 atoms): 877 to 1,710 s each on 16 vCPUs (AMD EPYC).", "r²SCAN+rVV10 forces on displaced atoms in VASP, 4 runs (20 atoms): 616 to 1,023 s each on 16 vCPUs (AMD EPYC, Intel Xeon).", "r²SCAN+rVV10 relaxation under constant forces in VASP, 2 runs (20 atoms): 935 to 971 s each on 16 vCPUs (AMD EPYC).", "r²SCAN+rVV10 levels on a fine mesh in VASP (20 atoms): 351 s on 16 vCPUs (AMD EPYC).", "PBEsol relaxation under constant forces in VASP, 2 runs (20 atoms): 230 to 330 s each on 16 vCPUs (AMD EPYC).", "PBEsol levels on a fine mesh in VASP, 3 runs (20 atoms): 129 to 163 s each on 16 vCPUs (AMD EPYC, Intel Xeon).", "LDA relaxation in VASP, 3 runs (20 atoms): 445 to 854 s each on 16 vCPUs (AMD EPYC).", "LDA forces on displaced atoms in VASP, 2 runs (20 atoms): 580 to 1,448 s each on 16 vCPUs (AMD EPYC).", "LDA permittivity and Born charges by perturbation theory in VASP (20 atoms): 893 s on 16 vCPUs (AMD EPYC).", "LDA relaxation under constant forces in VASP, 2 runs (20 atoms): 223 to 239 s each on 16 vCPUs (AMD EPYC).", "LDA levels on a fine mesh in VASP (20 atoms): 223 s on 16 vCPUs (AMD EPYC).", "HSE06 single point in VASP, 2 runs (20 atoms): 410 to 578 s each on 32 vCPUs (Intel Xeon).", "dielectric-dependent hybrid single point in VASP (20 atoms): 583 s on 32 vCPUs (AMD EPYC)."]}